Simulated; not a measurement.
{"formula": "Ba7PtAu3", "space_group": "Cm", "property": "Bader charges", "method": {"name": "r²SCAN, with Bader's analysis of the density", "program": "our DFT code", "known_error": "In our tests on over 100 crystals, our DFT code's and VASP's mean charges of an element differed by 0.01 e in the median, and by about 0.3 e at most, in perchlorates, where our DFT code's match a calculation with all the electrons."}, "notes": ["Sites are numbered by element in the order of the structure's list, and are given only where an element's atoms differ by 0.05 e or more.", "A Bader charge is not an oxidation state: in a salt it's usually smaller, and in an alloy it also counts how the atoms share the space.", "Our own script averages the atoms' charges, and gives any maximum of the density on a bond between two like atoms of a non-metal or metalloid to those atoms.", "Electrons between the atoms, as in an electride, count as an atom's unless the density has a maximum there.", "The values leave out spin–orbit coupling."], "structure": {"cell": {"a": 9.963, "b": 12.283, "c": 8.081, "beta": 114.29}, "sites": [["Ba", "2a", 0, 0, 0], ["Ba", "2a", 0.1792, 0, 0.6164], ["Ba", "2a", 0.5094, 0, 0.1476], ["Ba", "4b", 0.0984, 0.3379, 0.6715], ["Ba", "4b", 0.2693, 0.2543, 0.2305], ["Pt", "2a", 0.3352, 0, 0.3703], ["Au", "2a", 0.8173, 0, 0.5268], ["Au", "4b", 0.4163, 0.2271, 0.9279]], "relaxed_in": "r²SCAN", "starting_structure": "a calculated one from the Alexandria database"}, "values": {"mean_charges_e": {"Ba": 0.97, "Pt": -1.93, "Au": -1.63}, "charges_of_unlike_sites_e": {"Ba1": 1.02, "Ba2": 1.01, "Ba3": 1.02, "Ba4": 0.89, "Ba5": 0.99, "Au1": -1.56, "Au2": -1.66}, "mean_basin_volumes_Å3": {"Ba": 37.0, "Pt": 44.3, "Au": 49.1}}, "ground_state": {"method": "r²SCAN", "program": "our DFT code", "energy_above_hull_meV_per_atom": 66, "magnetic_order": "none"}, "run_times": {"this_property": ["Our DFT code, r²SCAN single point with Bader charges (11 atoms, 192 k-points): 42 s on 16 vCPUs (Intel Xeon)."]}}